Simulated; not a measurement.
{"material": "amorphous SiO₂/largely crystalline HfO₂ with an oxide layer of 75% Sc and 25% Be", "family": "dipole layers between amorphous silica and largely crystalline hafnia", "design": {"dopant": "Be", "codopant": "Sc", "share": 75}, "added_cations_1e14_per_cm2": {"Be": 1.81, "Sc": 5.44}, "method": "Learned potentials made this structure. NEP89 quenched the two films, and PET-MAD relaxed them, and then, with every mass set to 25 u, melted the middle of the stack at 5000 K, held it at 3200 K for 4.5 ps, cooled it to 1400 K in 9 ps and then to 100 K, and relaxed it. r²SCAN at 500 eV (PAW, Γ point, dipole correction) then relaxed it for up to 12 steps, towards 0.12 eV/Å. Atoms tagged 0 stayed where the potentials put them, and those tagged 2 moved as one body. The undoped stacks' and crystalline oxides' values were calculated beforehand in the DFT code, with the same PAW files. A threshold shift is the vacuum step of a blank, which is the same stack with a layer of HfO₂, less this stack's.", "check_against_measurements": "This method missed its check: for six elements, differences between mean shifts were 0.32 V off, where 0.25 was allowed and predicting no change gives 0.44. That supports a large change's direction, and not its size. The other quantities are unchecked. No measured shift was compared for Be. Measured with Sc alone, in other stacks: −0.05 V for a whole film of its oxide, with fixed charge taken out (Adachi et al., ECS Transactions 11(4), 157, 2007).", "limits": "There is no silicon channel, gate metal or fixed charge, and the layer was put at the interface by hand. The potentials have no explicit long-range electrostatics. PET-MAD's energies favour large dipoles more than r²SCAN's do, so it probably exaggerates differences between layers. The slab's free faces can set its gap. The melt's height is fixed by an assumed volume for each oxide, which the added thickness mostly repeats.", "note": "This is one small glass. Its step scatters from glass to glass by 0.6 to 1.2 V, depending on the layer, so only the mean of many is a prediction. A state's shares are as the DFT code divides it among the atoms, and another division would give other shares.", "zero_of_the_shifts": "The blank only adds HfO₂ to HfO₂, which should shift nothing, yet its vacuum step lies 0.26 ± 0.05 V from that of the stack with no layer, for an unknown cause. So the zero of these shifts is unsure by about that much, and those from the blank were mostly more negative than the measured ones. This layer's mean shift is negative from the blank and positive from the stack with no layer, so the calculation doesn't show which way it moves a threshold.", "threshold_shift_of_all_cells_V": {"mean": -0.103, "standard_error": 0.061, "cells": 128, "mean_from_the_stack_with_no_layer": 0.162}, "r2SCAN": {"vacuum_step_hafnia_less_silica_eV": -0.892, "slab_gap_eV": 4.3, "highest_filled_state_shares": {"O": 0.95, "Si": 0.0, "Hf": 0.05, "Sc": 0.0, "Be": 0.0}, "lowest_empty_state_shares": {"O": 0.36, "Si": 0.07, "Hf": 0.05, "Sc": 0.52, "Be": 0.01}, "threshold_shift_V": -0.7, "largest_force_left_eV_per_angstrom": 0.074, "dopants": {"Be": {"effective_coordination_number": 3.33, "oxygen_bond_angstrom": 1.587, "share_of_its_oxygens_on_Si": 0.43, "share_of_its_oxygens_on_Hf": 0.57}, "Sc": {"effective_coordination_number": 4.53, "oxygen_bond_angstrom": 2.068, "share_of_its_oxygens_on_Si": 0.39, "share_of_its_oxygens_on_Hf": 0.65}}, "Si_O_Si_bridges": 40, "oxygens_on_one_Si": 16, "O_O_bonds": 0}, "structure_from_the_learned_potentials": {"cell_angstrom": [10.5, 10.5, 28.0], "elements": "O O O Si O Si O Si O O O Si Si O Si O Si O O Si O O O Si Si O O O Si Si O Si O Si O Si O Si O Si O O Si O Si O O O O Si O O O O O O O O O O Si O Si O Si O O O O O Si O O O O O Hf O Hf Hf Hf Hf O O O O Hf O O Hf O O Hf O O Hf O O Hf O O O Hf O O O O Hf O Hf Hf O O O Hf O Hf O Hf O Hf O O Hf O O O O O O O O O O Hf Hf O Hf O Hf O O Hf O O Sc Sc O O Sc Sc Sc O O O Sc O O O O O Be Be", "tags": "0001011001011100000101101101110001101010100110110100101011000011010100011111211122112121222222122211211121212212221112121112222121121121221221121111111111111111111", "positions_angstrom": [[5.747, 2.725, 7.46], [1.735, 3.892, 5.492], [0.318, 4.396, 7.638], [6.291, 2.949, 8.981], [6.294, 5.914, 7.32], [4.016, 4.044, 13.402], [2.41, 4.412, 9.511], [0.259, 4.372, 6.011], [9.318, 0.576, 5.23], [7.161, 6.462, 9.861], [5.131, 6.697, 5.224], [0.671, 8.187, 12.782], [0.894, 4.94, 9.097], [0.067, 5.333, 17.626], [8.843, 1.992, 5.89], [10.344, 5.91, 5.607], [7.461, 5.685, 8.422], [9.013, 8.357, 5.87], [1.593, 8.544, 7.594], [7.381, 1.088, 11.251], [6.5, 4.325, 5.269], [6.36, 0.639, 12.504], [10.172, 7.072, 12.217], [5.953, 2.95, 5.871], [1.298, 8.116, 9.108], [6.0, 7.401, 12.042], [3.918, 0.04, 8.457], [10.268, 4.674, 10.219], [0.509, 10.212, 14.898], [4.054, 8.914, 8.84], [9.634, 3.344, 5.4], [9.035, 6.769, 6.072], [1.346, 0.962, 8.262], [9.216, 5.406, 16.635], [3.505, 3.997, 11.852], [6.416, 5.857, 5.691], [10.484, 8.766, 9.824], [2.049, 9.017, 6.111], [8.23, 2.378, 11.625], [10.226, 0.905, 8.293], [6.71, 1.578, 9.781], [4.352, 7.884, 7.563], [3.193, 3.701, 6.22], [1.076, 6.546, 9.048], [5.686, 7.104, 10.5], [0.735, 9.336, 5.254], [2.739, 8.537, 9.757], [4.371, 5.624, 13.669], [9.304, 1.963, 7.459], [3.817, 4.507, 10.34], [8.743, 6.346, 7.644], [9.842, 10.011, 7.566], [9.392, 6.894, 15.901], [4.4, 3.028, 5.306], [2.212, 7.814, 12.94], [3.531, 5.275, 6.701], [5.009, 3.58, 9.749], [4.494, 6.014, 10.296], [7.236, 1.981, 5.555], [2.794, 10.474, 6.219], [9.833, 9.723, 5.966], [7.792, 6.409, 5.116], [9.866, 9.978, 10.763], [9.404, 4.224, 15.613], [3.943, 6.858, 6.327], [10.014, 0.848, 9.892], [7.516, 4.09, 8.739], [0.231, 9.678, 12.135], [2.828, 7.73, 5.513], [3.059, 2.506, 7.342], [2.815, 0.906, 7.571], [8.26, 10.136, 11.11], [3.836, 3.315, 17.056], [1.174, 2.799, 16.719], [6.839, 10.236, 15.104], [0.816, 1.26, 14.424], [0.428, 5.736, 22.453], [3.231, 0.737, 17.464], [8.282, 8.707, 15.581], [0.309, 2.104, 18.626], [2.18, 8.4, 21.348], [7.427, 5.736, 22.453], [2.204, 2.815, 19.229], [7.507, 7.87, 13.997], [7.429, 6.988, 20.87], [7.992, 4.842, 12.663], [9.178, 8.399, 21.351], [5.627, 8.208, 19.298], [7.426, 4.264, 21.065], [5.675, 3.149, 21.355], [0.427, 9.515, 21.066], [9.176, 4.588, 22.88], [7.429, 0.484, 22.459], [7.426, 1.738, 20.878], [5.657, 5.814, 18.609], [0.428, 0.483, 22.46], [5.682, 9.837, 22.881], [2.178, 4.586, 22.883], [2.188, 4.805, 16.836], [0.689, 0.223, 18.512], [7.43, 9.517, 21.062], [3.854, 8.568, 17.301], [4.07, 2.047, 18.703], [5.842, 0.669, 18.129], [5.673, 1.78, 22.832], [8.191, 2.388, 14.143], [2.176, 7.028, 22.821], [5.69, 4.607, 16.977], [5.678, 7.031, 22.823], [3.926, 5.736, 22.451], [6.343, 1.764, 14.572], [3.924, 4.263, 21.063], [9.176, 9.835, 22.884], [9.179, 1.778, 22.832], [0.526, 6.951, 18.79], [2.165, 8.226, 19.265], [2.676, 1.728, 15.613], [2.175, 1.776, 22.834], [7.267, 7.157, 18.717], [5.675, 4.59, 22.877], [2.037, 9.563, 17.694], [5.764, 3.143, 19.105], [9.553, 10.326, 15.567], [2.176, 3.146, 21.358], [0.427, 6.988, 20.868], [3.928, 6.989, 20.868], [2.18, 9.834, 22.878], [6.468, 5.463, 15.453], [9.18, 7.029, 22.825], [9.189, 7.784, 19.151], [2.3, 5.76, 18.61], [0.427, 1.736, 20.876], [3.978, 5.852, 16.678], [4.723, 8.572, 14.6], [9.176, 3.148, 21.357], [4.01, 7.017, 18.604], [3.925, 1.737, 20.876], [5.68, 8.4, 21.349], [9.089, 2.948, 19.318], [3.93, 0.483, 22.459], [3.932, 9.516, 21.065], [9.092, 1.677, 17.291], [7.368, 2.006, 18.344], [0.428, 4.263, 21.066], [6.632, 2.749, 16.524], [3.33, 7.139, 14.484], [6.571, 5.98, 13.641], [7.077, 8.418, 17.094], [7.925, 5.456, 17.633], [9.093, 5.761, 11.296], [6.084, 9.15, 13.324], [5.244, 9.862, 16.528], [2.932, 3.42, 14.463], [0.764, 8.085, 17.102], [5.332, 8.535, 9.79], [9.682, 2.295, 15.501], [0.284, 8.586, 14.398], [1.646, 6.237, 15.472], [5.437, 3.271, 13.608], [1.933, 10.09, 15.681], [4.519, 0.992, 15.219], [0.488, 7.296, 15.731], [8.175, 3.266, 12.828]]}, "structure_after_r2SCAN": {"cell_angstrom": [10.5, 10.5, 28.0], "elements": "O O O Si O Si O Si O O O Si Si O Si O Si O O Si O O O Si Si O O O Si Si O Si O Si O Si O Si O Si O O Si O Si O O O O Si O O O O O O O O O O Si O Si O Si O O O O O Si O O O O O Hf O Hf Hf Hf Hf O O O O Hf O O Hf O O Hf O O Hf O O Hf O O O Hf O O O O Hf O Hf Hf O O O Hf O Hf O Hf O Hf O O Hf O O O O O O O O O O Hf Hf O Hf O Hf O O Hf O O Sc Sc O O Sc Sc Sc O O O Sc O O O O O Be Be", "tags": "0001011001011100000101101101110001101010100110110100101011000011010100011111211122112121222222122211211121212212221112121112222121121121221221121111111111111111111", "positions_angstrom": [[5.747, 2.725, 7.46], [1.735, 3.892, 5.492], [0.318, 4.396, 7.638], [6.29, 2.972, 8.968], [6.294, 5.914, 7.32], [4.069, 4.328, 13.285], [2.465, 4.538, 9.396], [0.259, 4.372, 6.011], [9.318, 0.576, 5.23], [7.197, 6.526, 9.817], [5.131, 6.697, 5.224], [0.796, 8.352, 12.737], [0.909, 4.974, 9.074], [0.074, 5.592, 17.452], [8.843, 1.992, 5.89], [10.344, 5.91, 5.607], [7.461, 5.685, 8.422], [9.013, 8.357, 5.87], [1.593, 8.544, 7.594], [7.407, 1.224, 11.18], [6.5, 4.325, 5.269], [6.348, 0.849, 12.389], [10.353, 7.218, 12.128], [5.953, 2.95, 5.871], [1.29, 8.154, 9.118], [6.047, 7.547, 11.953], [3.918, 0.04, 8.457], [10.338, 4.657, 10.23], [0.562, 10.506, 14.582], [4.059, 8.926, 8.823], [9.634, 3.344, 5.4], [9.035, 6.769, 6.072], [1.346, 0.962, 8.262], [9.211, 5.658, 16.467], [3.502, 4.218, 11.764], [6.416, 5.857, 5.691], [10.508, 8.87, 9.838], [2.049, 9.017, 6.111], [8.231, 2.551, 11.455], [10.226, 0.905, 8.293], [6.714, 1.58, 9.702], [4.352, 7.884, 7.563], [3.193, 3.701, 6.22], [0.951, 6.6, 9.063], [5.743, 7.196, 10.433], [0.735, 9.336, 5.254], [2.752, 8.523, 9.748], [4.442, 5.893, 13.547], [9.304, 1.963, 7.459], [3.856, 4.627, 10.248], [8.743, 6.346, 7.644], [9.842, 10.011, 7.566], [9.394, 7.135, 15.73], [4.4, 3.028, 5.306], [2.34, 8.078, 12.945], [3.531, 5.275, 6.701], [5.021, 3.628, 9.729], [4.564, 6.112, 10.172], [7.236, 1.981, 5.555], [2.794, 10.474, 6.219], [9.833, 9.723, 5.966], [7.792, 6.409, 5.116], [9.898, 10.088, 10.774], [9.381, 4.468, 15.456], [3.943, 6.858, 6.327], [10.014, 0.937, 9.883], [7.516, 4.09, 8.739], [0.333, 9.865, 12.106], [2.828, 7.73, 5.513], [3.059, 2.506, 7.342], [2.815, 0.906, 7.571], [8.3, 10.253, 11.152], [3.856, 3.606, 16.845], [1.173, 3.06, 16.469], [6.911, 10.503, 14.919], [0.913, 1.554, 14.123], [0.427, 6.12, 22.183], [3.22, 1.033, 17.261], [8.391, 9.006, 15.366], [0.313, 2.424, 18.382], [2.178, 8.784, 21.078], [7.426, 6.121, 22.183], [2.202, 3.184, 18.953], [7.63, 8.136, 13.81], [7.428, 7.373, 20.6], [8.068, 5.036, 12.522], [9.176, 8.784, 21.081], [5.624, 8.573, 19.01], [7.425, 4.649, 20.796], [5.673, 3.533, 21.085], [0.426, 9.899, 20.796], [9.175, 4.973, 22.61], [7.428, 0.868, 22.189], [7.424, 2.122, 20.608], [5.64, 6.154, 18.4], [0.426, 0.867, 22.19], [5.681, 10.221, 22.611], [2.176, 4.971, 22.613], [2.175, 5.06, 16.661], [0.679, 0.545, 18.239], [7.429, 9.902, 20.792], [3.814, 8.826, 16.99], [4.086, 2.349, 18.46], [5.844, 0.989, 17.914], [5.671, 2.165, 22.562], [8.222, 2.613, 13.958], [2.174, 7.413, 22.551], [5.681, 4.888, 16.818], [5.676, 7.416, 22.553], [3.925, 6.12, 22.181], [6.372, 2.028, 14.449], [3.923, 4.647, 20.793], [9.174, 10.219, 22.614], [9.178, 2.163, 22.562], [0.517, 7.269, 18.544], [2.162, 8.576, 19.006], [2.714, 1.993, 15.386], [2.174, 2.161, 22.564], [7.276, 7.479, 18.47], [5.674, 4.975, 22.607], [2.021, 9.878, 17.432], [5.772, 3.491, 18.833], [9.6, 10.694, 15.221], [2.174, 3.53, 21.088], [0.426, 7.372, 20.598], [3.926, 7.373, 20.598], [2.179, 10.218, 22.609], [6.518, 5.779, 15.339], [9.179, 7.414, 22.555], [9.189, 8.134, 18.892], [2.309, 6.104, 18.386], [0.426, 2.12, 20.606], [3.978, 6.132, 16.438], [4.867, 8.795, 14.486], [9.174, 3.532, 21.087], [4.005, 7.35, 18.368], [3.923, 2.121, 20.606], [5.679, 8.784, 21.079], [9.099, 3.305, 19.048], [3.928, 0.868, 22.189], [3.931, 9.9, 20.795], [9.077, 1.935, 17.066], [7.391, 2.311, 18.128], [0.426, 4.647, 20.796], [6.637, 3.047, 16.31], [3.458, 7.373, 14.524], [6.665, 6.208, 13.522], [7.12, 8.713, 16.838], [7.943, 5.731, 17.495], [9.253, 5.898, 11.229], [6.161, 9.375, 13.162], [5.336, 10.064, 16.33], [2.971, 3.728, 14.328], [0.722, 8.406, 16.875], [5.381, 8.621, 9.724], [9.742, 2.538, 15.282], [0.283, 8.798, 14.288], [1.64, 6.496, 15.328], [5.488, 3.543, 13.46], [1.956, 10.369, 15.418], [4.551, 1.231, 15.038], [0.482, 7.554, 15.548], [8.193, 3.458, 12.65]]}, "run_times": ["melt and quench of 2 cells with the learned potential PET-MAD, 64 runs (163 atoms): 2,626 to 5,977 s each on 4 vCPUs (AMD EPYC, Intel Xeon).", "r²SCAN relaxation, 128 runs (163 atoms): 97 to 1,027 s each on 16 vCPUs (AMD EPYC, Intel Xeon).", "HSE06 single point, 4 runs (163 atoms): 608 to 987 s each on 16 vCPUs (AMD EPYC, Intel Xeon)."]}